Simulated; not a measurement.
{"formula": "HfIr6Zn5", "space_group": "Cmmm", "property": "Bader charges", "method": {"name": "r²SCAN, with Bader's analysis of the density", "program": "our DFT code", "known_error": "In our tests on over 100 crystals, our DFT code's and VASP's mean charges of an element differed by 0.01 e in the median, and by about 0.3 e at most, in perchlorates, where our DFT code's match a calculation with all the electrons."}, "notes": ["Sites are numbered by element in the order of the structure's list, and are given only where an element's atoms differ by 0.05 e or more.", "A Bader charge is not an oxidation state: in a salt it's usually smaller, and in an alloy it also counts how the atoms share the space.", "Our own script averages the atoms' charges, and gives any maximum of the density on a bond between two like atoms of a non-metal or metalloid to those atoms.", "Electrons between the atoms, as in an electride, count as an atom's unless the density has a maximum there.", "The values leave out spin–orbit coupling."], "values": {"mean_charges_e": {"Hf": 1.85, "Ir": -0.8, "Zn": 0.58}, "charges_of_unlike_sites_e": {"Ir1": -0.9, "Ir2": -0.74}, "mean_basin_volumes_Å3": {"Hf": 10.9, "Ir": 18.3, "Zn": 9.8}}, "structure": {"cell": {"a": 4.311, "b": 12.875, "c": 6.112}, "sites": [["Hf", "2a", 0, 0, 0], ["Ir", "4l", 0, 0.5, 0.2616], ["Ir", "8n", 0, 0.1714, 0.255], ["Zn", "2d", 0, 0, 0.5], ["Zn", "4i", 0, 0.335, 0], ["Zn", "4j", 0, 0.3353, 0.5]], "relaxed_in": "r²SCAN", "starting_structure": "a calculated one from the Alexandria database"}, "ground_state": {"method": "r²SCAN", "program": "our DFT code", "energy_above_hull_meV_per_atom": 62, "magnetic_order": "none"}, "run_times": {"this_property": ["Our DFT code, r²SCAN single point with Bader charges (12 atoms, 540 k-points): 25 s on 16 vCPUs (Intel Xeon)."]}}